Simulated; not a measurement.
{"formula": "Ca5Ga2N4", "space_group": "Cmce", "property": "magnetic ground state among collinear orders", "method": {"name": "r²SCAN", "program": "dft", "known_error": "On metals with no moment on V to Ni or in an f shell in our tests, it told rightly whether a magnet has a net moment or is an antiferromagnet in 4 of 7, gave moments to 7 of 18 that have no magnetic order, and made weak magnets' moments several times too large."}, "notes": ["The moments are spins alone, and a site's is that within a sphere whose radius is about 0.4 of its atom's shortest bond.", "A label such as Ca1 counts that element's sites, in the structure's order.", "No start had opposed spins.", "The polarisation is averaged over about 0.1 eV.", "r²SCAN can give a metal moments that are too large, or that the real one lacks, and can choose the wrong order."], "caution": "Some of these results are doubtful; see the notes after them.", "structure": {"cell": {"a": 4.845, "b": 11.106, "c": 14.263}, "sites": [["Ca", "4a", 0, 0, 0], ["Ca", "8f", 0, 0.1157, 0.3267], ["Ca", "8f", 0, 0.2283, 0.5802], ["Ga", "8f", 0, 0.0929, 0.808], ["N", "8f", 0, 0.0794, 0.1572], ["N", "8f", 0, 0.1943, 0.9191]], "relaxed_in": "r²SCAN", "starting_structure": "a calculated one from the Materials Project"}, "values": {"magnetic_order": "ferromagnetic", "kind_of_order_is_decided_in_this_method": false, "net_moment_μB_per_formula_unit": 0.69, "magnetisation_T": 0.042, "site_moments_μB": {"Ca1": 0.04}, "spin_polarisation_at_fermi_level_percent": 69, "list_of_orders": [{"order": "parallel spins", "energy_meV_per_magnetic_atom": 0}, {"order": "no moments", "energy_meV_per_magnetic_atom": 117}]}, "ground_state": {"method": "r²SCAN", "program": "dft", "energy_above_hull_meV_per_atom": 0}, "notes_on_the_results": {"notes": ["By their coarse meshes of k-points, the list's energies can be several meV off.", "This is the lowest state found from two collinear starts. The list's distances and energies, per magnetic atom, are from rougher runs with fewer k-points, on the structure relaxed from parallel spins. With the two compared states relaxed and with the full k-points, the best other state lies 111 meV per magnetic atom higher. Most of the moment lies outside the spheres of the atoms that count as magnetic, so these energies aren't couplings between those atoms' spins. The atoms that count as magnetic here are 1/5 of the Ca."]}}